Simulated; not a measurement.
{"formula": "TiTa2B4", "space_group": "Immm", "property": "orbital make-up of the electronic states", "method": {"name": "r²SCAN, with Löwdin's projections of the states", "program": "our DFT code", "known_error": "In our tests on 61 crystals, our DFT code and VASP agreed within 0.05 eV on a centre and 1 point on a share nine times in ten, but another choice of orbitals often changes a share by 10 to 60% of itself, and typically moves a centre by 0.1 eV, or by 0.3 for an early metal's d and 0.7 for a metal's p."}, "notes": ["Our DFT code projects the states on free atoms' orbitals, made orthogonal by Löwdin's method, and our own script averages over energy, so counts and shares are approximate.", "A shell's centre is the mean energy of the middle 80% of its filled states, over all its element's atoms, and its marks are the means around their 10% and 90% points. Its count includes its share of the bonds, so a formally empty shell has one too.", "Energies are from the Fermi level, and states are counted down to −17 eV. A shell may have gaps between its marks, so its centre is a mean and needn't be a level. Weight in a distant band can pull a mark far out, and the centre too.", "Densities of states are of both spins, and are converged to about 5%, except beside narrow peaks and in dips. Those at the Fermi level are averaged over about 0.1 eV, so beside a steep edge they take in its tail.", "The rest of the states lies in shells that aren't named, such as most elements' outer s, or in no orbital, as between the atoms. Most metals' empty p shells aren't projected on, so their neighbours' counts and shares take in part of that weight.", "These states are calculated without spin–orbit coupling, which would split Ta 5d."], "values": {"filled_shells": {"Ti 3d": {"electrons_per_atom": 2.9, "centre_eV": -3.24, "lower_mark_eV": -8.1, "upper_mark_eV": -0.9}, "Ta 5d": {"electrons_per_atom": 3.9, "centre_eV": -3.58, "lower_mark_eV": -7.9, "upper_mark_eV": -1.2}, "B 2p": {"electrons_per_atom": 2.6, "centre_eV": -5.19, "lower_mark_eV": -9.7, "upper_mark_eV": -2.6}}, "states_at_the_fermi_level_per_eV_per_atom": 0.18, "mean_states_per_eV_per_atom_in_ranges_from_the_fermi_level": {"−1.5 to 0 eV": 0.18, "−0.3 to 0 eV": 0.13, "0 to 0.3 eV": 0.22, "0 to 1.5 eV": 0.31}, "shares_at_the_fermi_level_percent": {"Ta 5d": 52, "Ti 3d": 29, "B 2p": 16, "the rest": 3}, "states_at_the_fermi_level_per_eV_per_atom_of_its_element": {"Ti 3d": 0.35, "Ta 5d": 0.32, "B 2p": 0.05}}, "structure": {"cell": {"a": 3.098, "b": 3.272, "c": 13.928}, "sites": [["Ti", "2a", 0, 0, 0], ["Ta", "4j", 0.5, 0, 0.1846], ["B", "4i", 0, 0, 0.4376], ["B", "4j", 0.5, 0, 0.3694]], "relaxed_in": "r²SCAN", "starting_structure": "a calculated one from the Open Quantum Materials Database"}, "ground_state": {"method": "r²SCAN", "program": "our DFT code", "energy_above_hull_meV_per_atom": 15, "magnetic_order": "none"}, "notes_on_the_results": {"notes": ["Within 1.5 eV of the Fermi level the density of states, per eV and atom and averaged over about 0.1 eV, is highest (0.44) at the upper end of that range. Within 1.5 eV of the Fermi level it is lowest (0.11) at −0.25 eV."]}, "run_times": {"this_property": ["Our DFT code, r²SCAN single point with density of states (7 atoms, 12×12×12 k-mesh, 22×22×22 k-mesh for the density of states): 21 s on 16 vCPUs (AMD EPYC)."]}}